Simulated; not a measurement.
{"formula": "Ba6IrIn2", "space_group": "P2_1/c", "property": "orbital make-up of the electronic states", "method": {"name": "r²SCAN, with Löwdin's projections of the states", "program": "our DFT code", "known_error": "In our tests on 61 crystals, our DFT code and VASP agreed within 0.05 eV on a centre and 1 point on a share nine times in ten, but another choice of orbitals often changes a share by 10 to 60% of itself, and typically moves a centre by 0.1 eV, or by 0.3 for an early metal's d and 0.7 for a metal's p."}, "notes": ["Our DFT code projects the states on free atoms' orbitals, made orthogonal by Löwdin's method, and our own script averages over energy, so counts and shares are approximate.", "A shell's centre is the mean energy of the middle 80% of its filled states, over all its element's atoms, and its marks are the means around their 10% and 90% points. Its count includes its share of the bonds, so a formally empty shell has one too.", "Energies are from the Fermi level, and states are counted down to −12 eV, or −17 for Ba 5p, In 5s and In 5p. A shell may have gaps between its marks, so its centre is a mean and needn't be a level. Weight in a distant band can pull a mark far out, and the centre too.", "Densities of states are of both spins, and are converged to about 5%, except beside narrow peaks and in dips. Those at the Fermi level are averaged over about 0.1 eV, so beside a steep edge they take in its tail.", "The rest of the states lies in shells that aren't named, such as most elements' outer s, or in no orbital, as between the atoms. Most metals' empty p shells aren't projected on, so their neighbours' counts and shares take in part of that weight.", "The empty d shell of Ba is projected on for the shares, and not for the counts.", "The d shell of Ba is wide enough to take in part of the neighbours' states, so its weight at the Fermi level can be too high.", "These states are calculated without spin–orbit coupling, which would split Ba 5p, In 5p and Ir 5d.", "The remaining notes are on the crystal's structure and ground state.", "r²SCAN can give a metal moments that are too large, or that the real one lacks, and can choose the wrong order."], "values": {"filled_shells": {"Ba 5p": {"electrons_per_atom": 6.0, "centre_eV": -14.2, "lower_mark_eV": -14.5, "upper_mark_eV": -14.0}, "Ir 5d": {"electrons_per_atom": 8.9, "centre_eV": -2.07, "lower_mark_eV": -2.2, "upper_mark_eV": -1.7}, "In 5s": {"electrons_per_atom": 1.7, "centre_eV": -4.87, "lower_mark_eV": -5.4, "upper_mark_eV": -3.8}, "In 5p": {"electrons_per_atom": 3.2, "centre_eV": -0.72, "lower_mark_eV": -2.7, "upper_mark_eV": -0.2}}, "states_at_the_fermi_level_per_eV_per_atom": 0.4, "mean_states_per_eV_per_atom_in_ranges_from_the_fermi_level": {"−1.5 to 0 eV": 0.79, "−0.3 to 0 eV": 0.73, "0 to 0.3 eV": 0.58, "0 to 1.5 eV": 1.1}, "shares_at_the_fermi_level_percent": {"Ba 5d": 47, "In 5p": 38, "Ir 5d": 2, "In 5s": 1, "the rest": 13}, "states_at_the_fermi_level_per_eV_per_atom_of_its_element": {"Ba 5d": 0.28, "Ir 5d": 0.064, "In 5s": 0.013, "In 5p": 0.69}}, "structure": {"cell": {"a": 8.115, "b": 8.893, "c": 14.215, "beta": 124.69}, "sites": [["Ba", "4e", 0.1497, 0.0244, 0.2468], ["Ba", "4e", 0.225, 0.7023, 0.0517], ["Ba", "4e", 0.3564, 0.1757, 0.0494], ["Ir", "2a", 0, 0, 0], ["In", "4e", 0.2765, 0.0882, 0.7483]], "relaxed_in": "r²SCAN", "starting_structure": "a calculated one from the Alexandria database"}, "ground_state": {"method": "r²SCAN", "program": "our DFT code", "energy_above_hull_meV_per_atom": 20, "magnetic_order": "ferromagnetic"}, "notes_on_the_results": {"notes": ["Within 1.5 eV of the Fermi level the density of states, per eV and atom and averaged over about 0.1 eV, is highest (1.66) at +1.20 eV. Within 1.5 eV of the Fermi level it is lowest (0.40) at −0.05 eV."]}, "run_times": {"this_property": ["Our DFT code, r²SCAN single point with density of states, 2 runs (18 atoms, 60 k-points, 384-point k-mesh for the density of states, spin-polarised): 8.1 to 8.3 min each on 16 vCPUs (AMD EPYC).", "Of these, the runs added for the analysis of the shells (methods run: r²SCAN) used 2.2 vCPU-hours.", "Of these, the runs added for the analysis of the Fermi level (methods run: r²SCAN) used 2.2 vCPU-hours.", "A calculation may also rest on runs that weren't added for it."]}}